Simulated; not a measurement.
{"formula": "Pd3TlH", "space_group": "Pm-3m", "property": "Seebeck coefficient against doping and temperature", "of": {"carriers": "electrons"}, "method": {"name": "Boltzmann equation at a constant relaxation time, on HSE06's bands with spin–orbit coupling, as our own script fitted them to its levels and r²SCAN's", "program": "The DFT code and BoltzTraP2 26.3.1", "known_error": "In our tests on five undoped semimetals at 300 K, it had the wrong sign in two, and missed the measured coefficients by 8 to 79 μV/K, while it gave another, Fe₂VAl, a false gap of about 1 eV. In later tests with the DFT code on ScAs and WSi₂, whose bands overlap by over 1 eV, it had the right signs, and missed their small coefficients by up to 7 μV/K. Our only test on a doped crystal whose bands overlap by over 0.1 eV in r²SCAN was Cu₃SbSe₄, which is really a semiconductor, and there it missed measured coefficients by up to 370 μV/K."}, "notes": ["Each mass is that of one parabolic band with as many electrons and the same conductivity or Seebeck coefficient. Those are of the electrons alone, and count the undoped crystal's own among them.", "While one sign of carrier conducts, the coefficient depends on how the relaxation time changes with energy, and not on its length. The second set of values has scattering in proportion to the density of states, which in doped crystals missed measurements by more, nearly always falling short, and sometimes had the wrong sign. Among undoped semimetals it had the measured sign in CoSi, NbP, NbAs, TaAs and ScAs, but on r²SCAN's bands not in Fe₂VAl.", "Doping only moves the Fermi level in the static crystal's bands, which is crude at 10²¹ per cm³. Phonon drag and polarons are left out, and whether the crystal can be so doped or so heated isn't calculated."], "caution": "Some of these results are doubtful; see the notes after them.", "structure": {"cell": {"a": 4.091}, "sites": [["Pd", "3c", 0, 0.5, 0.5], ["Tl", "1a", 0, 0, 0], ["H", "1b", 0.5, 0.5, 0.5]], "relaxed_in": "r²SCAN", "starting_structure": "a calculated one from the Materials Project"}, "values": {"net_doping_per_cm3": [1e+18, 1e+19, 1e+20, 1e+21], "seebeck_coefficient_microvolt_per_K": {"300 K": [8, 8, 8, 5], "600 K": [15, 15, 15, 10], "900 K": [22, 22, 21, 14]}, "seebeck_coefficient_with_scattering_by_density_of_states_microvolt_per_K": {"300 K": [6, 6, 6, 7], "600 K": [12, 12, 12, 15], "900 K": [17, 17, 17, 20]}, "conductivity_over_relaxation_time_1e18_per_ohm_m_s": {"300 K": [170, 170, 170, 140], "600 K": [170, 170, 170, 140], "900 K": [170, 170, 170, 150]}, "undoped_seebeck_coefficient_microvolt_per_K": {"300 K": 8, "600 K": 15, "900 K": 22}, "undoped_seebeck_coefficient_with_scattering_by_density_of_states_microvolt_per_K": {"300 K": 6, "600 K": 12, "900 K": 17}, "undoped_conductivity_over_relaxation_time_1e18_per_ohm_m_s": {"300 K": 170, "600 K": 170, "900 K": 170}, "undoped_carriers_of_each_sign_per_cm3": {"300 K": 8.9e+20, "600 K": 9e+20, "900 K": 9.3e+20}, "fermi_level_above_the_conduction_band_bottom_eV": {"300 K": [0.95, 0.95, 0.97, 1.14], "600 K": [0.95, 0.95, 0.97, 1.14], "900 K": [0.95, 0.95, 0.97, 1.14]}, "conductivity_mass_in_electron_masses": {"300 K": [0.37, 0.37, 0.38, 0.43], "600 K": [0.38, 0.38, 0.38, 0.43], "900 K": [0.38, 0.38, 0.39, 0.44]}, "seebeck_mass_in_electron_masses": {"300 K": [0.43, 0.43, 0.43, 0.45], "600 K": [0.43, 0.43, 0.43, 0.46], "900 K": [0.43, 0.43, 0.43, 0.47]}, "overlap_of_these_bands_eV": 1.4}, "ground_state": {"method": "r²SCAN", "program": "dft", "energy_above_hull_meV_per_atom": 0, "magnetic_order": "none"}, "notes_on_the_results": {"notes": ["The bands are r²SCAN's, corrected by a fit to HSE06's own levels at 67 k-points. Near the edges the fit misses a point that is left out of it by about 28 meV, on average.", "The bands have an overlap of 1.40 eV, against an overlap of 1.02 eV in r²SCAN with spin–orbit coupling. A narrow gap or an overlap can change much with the method, and these results with it.", "Within 0.3 eV of their bottom, the conduction bands have minima at R (one valley, shared by 2 bands). Valleys with a barrier of under 15 meV between them count as one.", "BoltzTraP2 interpolated the bands from 654 k-points that symmetry leaves distinct, and misses further points in and around the overlap by about 3 meV.", "If the real crystal has a gap, even HSE06 may leave it too narrow or closed, since the structure was relaxed without one, which can move the bonds that set it.", "The undoped crystal's own electrons and holes change the coefficient by 10 μV/K or more up to 10²¹ per cm³ at 300 K, up to 10²¹ at 600 K and up to 10²¹ at 900 K, and the second set's often at heavier doping and lower temperature too. Those values, of which some even have their sign reversed, hang on the overlap, and on giving electrons and holes the same relaxation time.", "The undoped values hang on the overlap, and the coefficient above all on the assumption that electrons and holes have the same relaxation time.", "No doping that was calculated gives the coefficient the carriers' own sign, so they have no power factor."]}, "run_times": {"this_property": ["r²SCAN+SOC single point with band energies, 5 runs (5 atoms, 686 k-points): from 12 s (bands at 10 k-points) to 22 s (bands at 23 k-points) on 4 vCPUs, summing to 80 s.", "r²SCAN+SOC single point with band energies, 5 runs (5 atoms, 686 k-points): from 7 s (bands at 122 k-points) to 11 s (bands at 131 k-points) on 16 vCPUs (AMD EPYC), summing to 47 s.", "Gaussian-process model of a hybrid's correction to the bands, 5 runs: 2 to 3 s each on 4 vCPUs (Intel Xeon), summing to 13 s.", "HSE06+SOC single point with band energies, 4 runs (5 atoms, 5×5×5 k-mesh, light settings): from 23 s (bands at 13 k-points) to 29 s (bands at 18 k-points) on 16 vCPUs (AMD EPYC), summing to 1.7 min.", "BoltzTraP2, band interpolation and Boltzmann transport (5 atoms, 10 bands, 654 irreducible k-points): 47 s on 4 vCPUs (Intel Xeon).", "BoltzTraP2, band interpolation and search for valleys (5 atoms, 10 bands, 654 irreducible k-points): 37 s on 4 vCPUs (Intel Xeon).", "Together these used 52 vCPU-minutes."]}}